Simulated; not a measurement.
{"formula": "WMo3Te2S6", "space_group": "P-6m2", "property": "electric field gradients and quadrupole couplings", "method": {"name": "r²SCAN+rVV10", "program": "our DFT code", "known_error": "In our tests on 74 crystals, 83 quadrupole couplings of various elements lay typically 10% from the measured ones, and within 25% four times in five, though small ones can be far off."}, "notes": ["The gradients are for atoms at rest. Vzz is the tensor's principal value of largest size. A coupling is the size of eQVzz/h, for the isotope's tabulated quadrupole moment Q (Stone, IAEA, INDC(NDS)-0833, 2021). A site's number counts its element's sites in the structure's order.", "Spin–orbit coupling is left out, which can move the gradients at and beside W and Te. In our tests it moved some heavy elements' by next to nothing, and Bi's in Bi₂Se₃ by over half.", "We haven't compared a gradient at W with measurement, so the known error doesn't cover it."], "caution": "The crystal's structure or ground state is in some doubt; see the notes after the results.", "values": {"sites": {"W": {"Vzz_1e21_V_per_m2": -19.3, "asymmetry": 0.0}, "Mo1": {"Vzz_1e21_V_per_m2": -0.23, "asymmetry": 0.0, "isotope": "95Mo", "quadrupole_coupling_size_MHz": 0.123, "highest_NQR_line_MHz": 0.037}, "Mo2": {"Vzz_1e21_V_per_m2": -8.84, "asymmetry": 0.0, "isotope": "95Mo", "quadrupole_coupling_size_MHz": 4.7, "highest_NQR_line_MHz": 1.41}, "Te": {"Vzz_1e21_V_per_m2": -19.8, "asymmetry": 0.0}, "S1": {"Vzz_1e21_V_per_m2": -5.97, "asymmetry": 0.0, "Vzz_axis": "along c", "isotope": "33S", "quadrupole_coupling_size_MHz": 10.0, "highest_NQR_line_MHz": 5.01}, "S2": {"Vzz_1e21_V_per_m2": -5.65, "asymmetry": 0.0, "Vzz_axis": "along c", "isotope": "33S", "quadrupole_coupling_size_MHz": 9.48, "highest_NQR_line_MHz": 4.74}, "S3": {"Vzz_1e21_V_per_m2": -5.48, "asymmetry": 0.0, "Vzz_axis": "along c", "isotope": "33S", "quadrupole_coupling_size_MHz": 9.2, "highest_NQR_line_MHz": 4.6}}}, "structure": {"cell": {"a": 3.254, "c": 25.834}, "sites": [["W", "1a", 0, 0, 0], ["Mo", "1b", 0, 0, 0.5], ["Mo", "2h", "1/3", "2/3", 0.2387], ["Te", "2h", "1/3", "2/3", 0.4259], ["S", "2g", 0, 0, 0.1795], ["S", "2g", 0, 0, 0.2979], ["S", "2h", "1/3", "2/3", 0.0594]], "relaxed_in": "r²SCAN+rVV10", "starting_structure": "a calculated one from the Alexandria database"}, "ground_state": {"method": "r²SCAN+rVV10", "program": "our DFT code", "energy_above_hull_meV_per_atom": 63, "magnetic_order": "none"}, "repeats": [{"of": "a calculation of field gradients", "report": ["Electric field gradients at S, by VASP in r²SCAN+rVV10, for the crystal at rest. Vzz is the tensor's principal value of largest size, in 10²¹ V/m², and η its asymmetry. C_Q is the size of eQVzz/h, for ³³S, which has spin 3/2 and Q = −69.4 mb. Every atom is held where it was in our DFT code's calculation of the field gradients.", "S1: Vzz = −5.91 along c and η = 0, so ³³S has C_Q = 9.92 MHz and its NQR line at 4.96 MHz.", "S2: Vzz = −5.60 along c and η = 0, so ³³S has C_Q = 9.40 MHz and its NQR line at 4.70 MHz.", "S3: Vzz = −5.43 along c and η = 0, so ³³S has C_Q = 9.11 MHz and its NQR line at 4.55 MHz.", "Of these sites S1 counts, since its gradient is the largest.", "Vzz at other sites: W −18.8, Mo1 −0.84, Mo2 −8.93, Te −19.2.", "Spin–orbit coupling is left out, which can move the gradients at and beside W and Te.", "In our tests in r²SCAN, gradients of over 10²¹ V/m² differed between the two codes by 2.5% in the median, and by 14% or more at one site in ten.", "The number of sites follows from the structure, which the repeat holds, so it isn't checked."]}], "notes_on_the_results": {"notes": ["By Löwdin's projections, S1's p orbital along the axis of Vzz holds 1.55 electrons, and the two across it 1.39 each on average; S2's p orbital along the axis of Vzz holds 1.56 electrons, and the two across it 1.40 each on average; S3's p orbital along the axis of Vzz holds 1.56 electrons, and the two across it 1.40 each on average. These counts move charge from anions to cations, so they compare only between sites with like neighbours, and to about 0.03 electron. In our tests an imbalance of under 0.2 electron followed the gradient poorly.", "At W, Mo1, Mo2 and Te, a coarser mesh of k-points may change the gradient by up to a quarter, or by 0.04 × 10²¹ V/m² where it is small.", "The remaining notes are on the crystal's structure and ground state.", "The ground state's bands, in r²SCAN+rVV10, touch or overlap only slightly, and that functional can close a real gap."]}, "run_times": {"this_property": ["Our DFT code, r²SCAN+rVV10 single point with electric field gradients (12 atoms, 1,200 k-points): 22 s on 16 vCPUs (AMD EPYC).", "Our DFT code, r²SCAN+rVV10 single point with electric field gradients (12 atoms, 450 k-points): 47 s on 4 vCPUs (AMD EPYC).", "Our DFT code, r²SCAN+rVV10 single point (12 atoms, 450 k-points): 43 s on 4 vCPUs (AMD EPYC).", "Together these used 12 vCPU-minutes."]}}